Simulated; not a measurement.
{"formula": "Ti3RuO8", "space_group": "Immm", "property": "surface energy and work function", "of": {"face": "(0 0 1)", "termination": "2 O, with Ti3RuO4 at 1.30 Å beneath it as cut"}, "method": {"name": "r²SCAN on a slab", "program": "dft", "known_error": "In our r²SCAN tests on four faces of Fe and Ni, work functions were 0.25 to 1.0 eV too low, and Fe's mean surface energy matched measurement; other magnets' are untested."}, "notes": ["The slab was started in the crystal's magnetic order, and no other was tried at the face.", "The surface stress is rough: in our test on one face of a metal, it went from 0.8 to 1.9 N/m with the mesh and the thickness.", "The moments are sizes, for each element's outermost atoms, however deep those lie. Each is within a sphere whose radius is about 0.4 of its atom's shortest bond, so a change in that bond at the face changes the value by that alone.", "The cut breaks 10.4 Ti–O (1.97 Å) bonds per nm², for the two new faces together.", "The slab is bare and stoichiometric. A learned potential (PET-OMat) chose its cut and starting positions, from which r²SCAN relaxed it. A reconstruction may have been missed, and no other thickness was tried.", "The remaining notes are on the crystal's structure and ground state.", "Without a U, r²SCAN can turn an insulating oxide or halide with moments into a metal.", "r²SCAN can give a metal moments that are too large, or that the real one lacks, and can choose the wrong order."], "caution": "The crystal's structure or ground state is in some doubt; see the notes after the results.", "structure": {"cell": {"a": 5.95, "b": 6.478, "c": 6.536}, "sites": [["Ti", "2a", 0, 0, 0], ["Ti", "4f", 0.2461, 0.5, 0], ["Ru", "2b", 0, 0.5, 0.5], ["O", "4g", 0, 0.3064, 0], ["O", "4h", 0, 0.1983, 0.5], ["O", "8m", 0.2426, 0, 0.1994]], "relaxed_in": "r²SCAN", "starting_structure": "an ordered model of a disordered alloy, made by putting other elements into a structure from the Materials Project or the Crystallography Open Database and relaxing it with the learned potential PET-OMat", "slab": {"atoms": 48, "thickness_A": 13.1, "surface_cell": {"a": 5.95, "b": 6.48, "gamma": 90.0}}}, "values": {"surface_energy_J_per_m2": 0.72, "work_function_eV": 5.91, "tensile_surface_stress_averaged_over_directions_N_per_m": 1.6, "outer_atoms_move_out_from_slab_middle_A": {"O": 0.02}, "moment_within_spheres_of_topmost_atoms_μB": {"Ru": 1.22}, "their_moment_within_spheres_in_the_crystal_μB": {"Ru": 1.08}}, "ground_state": {"method": "r²SCAN", "program": "dft", "energy_above_hull_meV_per_atom": 46, "magnetic_order": "antiferromagnetic"}, "notes_on_the_results": {"notes": ["The remaining notes are on the crystal's structure and ground state.", "The ground state leaves out spin–orbit coupling, which is strong on Ru, and can change or remove the moments, and with them the order and any gap."]}, "run_times": {"this_property": ["The learned potential PET-OMat, first guess at the structure, which DFT may not use (24 atoms): 9 s on 4 vCPUs (Intel Xeon).", "The learned potential PET-OMat, screening and relaxations of candidate slabs, 4 runs: from 76 s (at most 96 atoms, 1 face) to 4.8 min (at most 168 atoms, 4 faces) on 16 vCPUs (AMD EPYC), summing to 11 min.", "r²SCAN relaxation in a fixed cell, 3 runs (spin-polarised, cell with vacuum): from 99 s (48 atoms, 42 k-points, 6 steps) to 7.0 min (72 atoms, 30 k-points, 10 steps) on 16 vCPUs (AMD EPYC), summing to 12 min.", "r²SCAN single point, 6 runs (spin-polarised): from 26 s (24 atoms, 900 k-points) to 7.0 min (72 atoms, 60 k-points, cell with vacuum) on 16 vCPUs (AMD EPYC), summing to 16 min.", "r²SCAN single point with band energies, 2 runs (72 atoms, spin-polarised, cell with vacuum): 6.6 min (63 k-points, bands at 16 k-points) and 7.5 min (60 k-points, bands at 18 k-points) on 16 vCPUs (AMD EPYC).", "Together these used 14 vCPU-hours.", "These runs were for 3 cuts of its faces together."]}}